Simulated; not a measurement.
{"formula": "Cs2PuTa3O12", "space_group": "R-3m", "property": "magnetic ground state among collinear orders", "method": {"name": "r²SCAN+U (U = 1 eV on Pu)", "program": "dft", "known_error": "Our tests don't give its error for the magnetic order of a compound of Np or Pu, and it can choose the wrong order, or give one to a crystal that really has none."}, "notes": ["The moments are spins alone, and a site's is that within a sphere whose radius is about 0.4 of its atom's shortest bond.", "A label such as O2 counts that element's sites, in the structure's order.", "The values with spin–orbit coupling rest on a further run, with no atom moved and the spins started along c. All the others leave it out. A small change in an actinide's spin doesn't show that the coupling matters little.", "The moments on plutonium are the spins alone, without the orbital moment, which opposes the spin and is usually as large or larger. The real moments on plutonium, and their order, may be quite different, or they may vanish.", "With spin–orbit coupling a gap in r²SCAN+U is usually too narrow, so it needn't be nearer the real one than the gap without."], "caution": "Some of these results are doubtful; see the notes after them.", "structure": {"cell": {"a": 7.407, "c": 18.671}, "sites": [["Cs", "6c", 0, 0, 0.3843], ["Pu", "3a", 0, 0, 0], ["Ta", "9d", 0.5, 0, 0.5], ["O", "18h", 0.1244, 0.8756, 0.1852], ["O", "18h", 0.1273, 0.8727, 0.9384]], "relaxed_in": "r²SCAN+U (U = 1 eV on Pu)", "starting_structure": "a calculated one from the Alexandria database"}, "values": {"magnetic_order": "antiferromagnetic", "kind_of_order_is_decided_in_this_method": true, "net_moment_μB_per_formula_unit": 0.0, "site_moments_μB": {"Pu": [1.26, -1.26], "O2": [0.07, -0.07]}, "with_spin_orbit": {"sizes_of_spin_moments_μB": {"Pu": 1.15}}, "without_it_on_the_same_k_points": {"sizes_of_spin_moments_μB": {"Pu": 1.26}}, "list_of_orders": [{"order": "the ground state's order (spins opposed in none of the Pu–Pu pairs at 7.41 Å and all at 7.55 Å)", "energy_meV_per_magnetic_atom": -2.4}, {"order": "spins opposed in 2/3 of the Pu–Pu pairs at 7.41 Å and 2/3 at 7.55 Å", "energy_meV_per_magnetic_atom": -1.6}, {"order": "spins opposed in 2/3 of the Pu–Pu pairs at 7.41 Å and 1/3 at 7.55 Å", "energy_meV_per_magnetic_atom": -0.8}, {"order": "parallel spins", "energy_meV_per_magnetic_atom": 0}]}, "ground_state": {"method": "r²SCAN+U", "program": "dft", "energy_above_hull_meV_per_atom": 36}, "notes_on_the_results": {"notes": ["By their coarse meshes of k-points, the list's energies can be several meV off.", "Spins are parallel out to 7.41 Å, and opposed in all of the Pu–Pu pairs at 7.55 Å and in all at 10.58 Å. The spins form alternating (001) layers, 6.2 Å apart. With its spins parallel, the net moment is 1.00 μB per formula unit, which counts the spin outside the spheres too.", "This is the lowest state found from five collinear starts. The list's distances and energies, per Pu, are from rougher runs with fewer k-points, on the structure relaxed from parallel spins. With the full k-points, and relaxed only where that promised a gain, this state lies 2.4 meV per Pu below parallel spins. Relaxing this order promised next to no gain, so its structure is the one to which the parallel start relaxed. The list leaves out the state without moments, which lies at +964.", "The electrons with a U may settle in several states, and this is the lowest that a search found in this cell.", "The ground state's band edges weren't searched for again with spin–orbit coupling, so its gap with that may be too wide."]}}